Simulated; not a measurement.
{"series": "on several surfaces: first BCl₃ binds at X–H and loses Cl as HCl; and in this step H₂O replaces the grafted group's Cl with OH, releasing HCl", "what_changes": "the surface", "about": "These values are gathered from the members' own records, and the series may have further members that aren't given here. A pair of members is compared in the methods that have both. The methods disagree on it if two put it in opposite orders, each by more than any stated margin, and it's otherwise too close to tell if one is within that margin. Signs are counted likewise. A percentage is null where the mean size is within the margin. Agreement between methods doesn't show that they're right.", "quantities": [{"quantity": "the largest rise on the whole way from the reactants to the products, any desorption included, in eV", "methods_and_checks": [{"for": ["amorphous InGaZnO₄ with 6.9 OH per nm²"], "about": "Plane-wave PAW DFT on slabs in the DFT code, with no zero-point terms. A learned potential proposed the structures, r²SCAN+rVV10 converged them, and any other method is a single point on those. This sort of step missed our check against measurements. Against 4 measured apparent activation energies, of silanes with silica's OH and of water with Al–CH₃, with zero-point terms added, r²SCAN+rVV10 was off by 0.27 eV on average (31% of their mean size), and too low in 2. On the same structures the error was 0.26 eV (30%) in HSE06-D3(BJ), 0.28 eV (33%) in rev-vdW-DF2, 0.48 eV (56%) in RPBE. Of 5 differences over 0.3 eV between those cases, r²SCAN+rVV10 had the right sign in 3, and was off by 0.45 eV (55%) on average. One reference was measured in supercritical CO₂, and one is our slope through two measured rates. No barrier of a metal precursor, or on a nitride, was checked. As a rough test of energies, one molecule's ligand exchanges in r²SCAN+rVV10 released this share of a whole cycle's measured heat, which includes the film's condensation: 72% for Al₂O₃. RPBE has no dispersion term, so can put a state that dispersion binds, as it does a large adsorbed molecule, far too high. The methods' agreement is therefore also counted without it."}, {"for": ["α-cristobalite SiO₂(101) with 4.9 single silanols per nm²"], "about": "Plane-wave PAW DFT on slabs in the DFT code, with no zero-point terms. A learned potential proposed the structures, r²SCAN+rVV10 converged them, and any other method is a single point on those. This sort of step missed our check against measurements. Against 4 measured apparent activation energies, of silanes with silica's OH and of water with Al–CH₃, with zero-point terms added, r²SCAN+rVV10 was off by 0.27 eV on average (31% of their mean size), and too low in 2. On the same structures the error was 0.26 eV (30%) in HSE06-D3(BJ), 0.28 eV (33%) in rev-vdW-DF2, 0.48 eV (56%) in RPBE. Of 5 differences over 0.3 eV between those cases, r²SCAN+rVV10 had the right sign in 3, and was off by 0.45 eV (55%) on average. One reference was measured in supercritical CO₂, and one is our slope through two measured rates. No barrier of a metal precursor, or on a nitride, was checked. As a rough test of energies, one molecule's ligand exchanges in r²SCAN+rVV10 released this share of a whole cycle's measured heat, which includes the film's condensation: 72% for Al₂O₃. RPBE has no dispersion term, so can put a state that dispersion binds, as it does a large adsorbed molecule, far too high. The methods' agreement is therefore also counted without it. A value “on a cluster” is a hybrid's on the slab, corrected to the named method on a cluster that is cut from it, and so isn't independent of that hybrid's."}], "members": [{"member": "amorphous InGaZnO₄ with 6.9 OH per nm²", "note": "Its own record lists a doubt. It counts from a metastable form of the surface, which other members may not. It counts from the gas bound at another site. It lies at whichever site of one amorphous patch its own search chose, so a difference from another member can be that of their sites.", "r²SCAN+rVV10": 1.12, "HSE06-D3(BJ)": 1.09, "rev-vdW-DF2": 0.9, "RPBE": 0.56, "ωB97M-V": 1.02}, {"member": "α-cristobalite SiO₂(101) with 4.9 single silanols per nm²", "r²SCAN+rVV10": 0.46, "CCSD(T) on a cluster": 0.62, "HSE06-D3(BJ)": 0.49, "rev-vdW-DF2": 0.4, "RPBE": 0.44, "ωB97M-V": 0.57}], "agreement": {"margin": 0.03, "all methods but RPBE and CCSD(T) on a cluster": {"on_each_member's_sign": {"agree": 2, "disagree": 0}, "on_each_pair's_order": {"agree": 1, "disagree": 0}}, "all methods": {"on_each_member's_sign": {"agree": 2, "disagree": 0}, "on_each_pair's_order": {"agree": 1, "disagree": 0}}, "HSE06-D3(BJ) against r²SCAN+rVV10": {"on_each_member's_sign": {"agree": 2, "disagree": 0}, "on_each_pair's_order": {"agree": 1, "disagree": 0}, "mean_difference": 0.0, "mean_absolute_difference_as_percent_of_the_mean_size": 3.8, "mean_absolute_difference_in_changes_between_members_as_percent_of_their_mean_size": 9.1}, "rev-vdW-DF2 against r²SCAN+rVV10": {"on_each_member's_sign": {"agree": 2, "disagree": 0}, "on_each_pair's_order": {"agree": 1, "disagree": 0}, "mean_difference": -0.14, "mean_absolute_difference_as_percent_of_the_mean_size": 17.7, "mean_absolute_difference_in_changes_between_members_as_percent_of_their_mean_size": 24.2}, "ωB97M-V against r²SCAN+rVV10": {"on_each_member's_sign": {"agree": 2, "disagree": 0}, "on_each_pair's_order": {"agree": 1, "disagree": 0}, "mean_difference": 0.005, "mean_absolute_difference_as_percent_of_the_mean_size": 13.3, "mean_absolute_difference_in_changes_between_members_as_percent_of_their_mean_size": 31.8}, "RPBE against r²SCAN+rVV10": {"on_each_member's_sign": {"agree": 2, "disagree": 0}, "on_each_pair's_order": {"agree": 1, "disagree": 0}, "mean_difference": -0.29, "mean_absolute_difference_as_percent_of_the_mean_size": 36.7, "mean_absolute_difference_in_changes_between_members_as_percent_of_their_mean_size": 81.8}}}, {"quantity": "the adsorption energy, in eV", "methods_and_checks": [{"for": ["amorphous InGaZnO₄ with 6.9 OH per nm²"], "about": "Plane-wave PAW DFT on slabs in the DFT code, with no zero-point terms. A learned potential proposed the structures, r²SCAN+rVV10 converged them, and any other method is a single point on those. This sort of step missed our check against measurements. Against 4 measured apparent activation energies, of silanes with silica's OH and of water with Al–CH₃, with zero-point terms added, r²SCAN+rVV10 was off by 0.27 eV on average (31% of their mean size), and too low in 2. On the same structures the error was 0.26 eV (30%) in HSE06-D3(BJ), 0.28 eV (33%) in rev-vdW-DF2, 0.48 eV (56%) in RPBE. Of 5 differences over 0.3 eV between those cases, r²SCAN+rVV10 had the right sign in 3, and was off by 0.45 eV (55%) on average. One reference was measured in supercritical CO₂, and one is our slope through two measured rates. No barrier of a metal precursor, or on a nitride, was checked. As a rough test of energies, one molecule's ligand exchanges in r²SCAN+rVV10 released this share of a whole cycle's measured heat, which includes the film's condensation: 72% for Al₂O₃. RPBE has no dispersion term, so can put a state that dispersion binds, as it does a large adsorbed molecule, far too high. The methods' agreement is therefore also counted without it."}, {"for": ["α-cristobalite SiO₂(101) with 4.9 single silanols per nm²"], "about": "Plane-wave PAW DFT on slabs in the DFT code, with no zero-point terms. A learned potential proposed the structures, r²SCAN+rVV10 converged them, and any other method is a single point on those. This sort of step missed our check against measurements. Against 4 measured apparent activation energies, of silanes with silica's OH and of water with Al–CH₃, with zero-point terms added, r²SCAN+rVV10 was off by 0.27 eV on average (31% of their mean size), and too low in 2. On the same structures the error was 0.26 eV (30%) in HSE06-D3(BJ), 0.28 eV (33%) in rev-vdW-DF2, 0.48 eV (56%) in RPBE. Of 5 differences over 0.3 eV between those cases, r²SCAN+rVV10 had the right sign in 3, and was off by 0.45 eV (55%) on average. One reference was measured in supercritical CO₂, and one is our slope through two measured rates. No barrier of a metal precursor, or on a nitride, was checked. As a rough test of energies, one molecule's ligand exchanges in r²SCAN+rVV10 released this share of a whole cycle's measured heat, which includes the film's condensation: 72% for Al₂O₃. RPBE has no dispersion term, so can put a state that dispersion binds, as it does a large adsorbed molecule, far too high. The methods' agreement is therefore also counted without it. A value “on a cluster” is a hybrid's on the slab, corrected to the named method on a cluster that is cut from it, and so isn't independent of that hybrid's."}], "members": [{"member": "amorphous InGaZnO₄ with 6.9 OH per nm²", "note": "Its own record lists a doubt. It counts from a metastable form of the surface, which other members may not. It lies at whichever site of one amorphous patch its own search chose, so a difference from another member can be that of their sites.", "r²SCAN+rVV10": -1.11, "HSE06-D3(BJ)": -0.99, "rev-vdW-DF2": -0.92, "RPBE": -0.35, "ωB97M-V": -1.02}, {"member": "α-cristobalite SiO₂(101) with 4.9 single silanols per nm²", "r²SCAN+rVV10": -0.96, "CCSD(T) on a cluster": -0.89, "HSE06-D3(BJ)": -0.94, "rev-vdW-DF2": -0.85, "RPBE": -0.4, "ωB97M-V": -0.91}], "agreement": {"margin": 0.03, "all methods but RPBE and CCSD(T) on a cluster": {"on_each_member's_sign": {"agree": 2, "disagree": 0}, "on_each_pair's_order": {"agree": 1, "disagree": 0}}, "all methods": {"on_each_member's_sign": {"agree": 2, "disagree": 0}, "on_each_pair's_order": {"agree": 0, "disagree": 1}}, "HSE06-D3(BJ) against r²SCAN+rVV10": {"on_each_member's_sign": {"agree": 2, "disagree": 0}, "on_each_pair's_order": {"agree": 1, "disagree": 0}, "mean_difference": 0.07, "mean_absolute_difference_as_percent_of_the_mean_size": 6.8, "mean_absolute_difference_in_changes_between_members_as_percent_of_their_mean_size": 66.7}, "rev-vdW-DF2 against r²SCAN+rVV10": {"on_each_member's_sign": {"agree": 2, "disagree": 0}, "on_each_pair's_order": {"agree": 1, "disagree": 0}, "mean_difference": 0.15, "mean_absolute_difference_as_percent_of_the_mean_size": 14.5, "mean_absolute_difference_in_changes_between_members_as_percent_of_their_mean_size": 53.3}, "ωB97M-V against r²SCAN+rVV10": {"on_each_member's_sign": {"agree": 2, "disagree": 0}, "on_each_pair's_order": {"agree": 1, "disagree": 0}, "mean_difference": 0.07, "mean_absolute_difference_as_percent_of_the_mean_size": 6.8, "mean_absolute_difference_in_changes_between_members_as_percent_of_their_mean_size": 26.7}, "RPBE against r²SCAN+rVV10": {"on_each_member's_sign": {"agree": 2, "disagree": 0}, "on_each_pair's_order": {"agree": 0, "disagree": 1}, "mean_difference": 0.66, "mean_absolute_difference_as_percent_of_the_mean_size": 63.8, "mean_absolute_difference_in_changes_between_members_as_percent_of_their_mean_size": 133.3}}}, {"quantity": "the reaction energy, in eV", "methods_and_checks": [{"for": ["amorphous InGaZnO₄ with 6.9 OH per nm²"], "about": "Plane-wave PAW DFT on slabs in the DFT code, with no zero-point terms. A learned potential proposed the structures, r²SCAN+rVV10 converged them, and any other method is a single point on those. This sort of step missed our check against measurements. Against 4 measured apparent activation energies, of silanes with silica's OH and of water with Al–CH₃, with zero-point terms added, r²SCAN+rVV10 was off by 0.27 eV on average (31% of their mean size), and too low in 2. On the same structures the error was 0.26 eV (30%) in HSE06-D3(BJ), 0.28 eV (33%) in rev-vdW-DF2, 0.48 eV (56%) in RPBE. Of 5 differences over 0.3 eV between those cases, r²SCAN+rVV10 had the right sign in 3, and was off by 0.45 eV (55%) on average. One reference was measured in supercritical CO₂, and one is our slope through two measured rates. No barrier of a metal precursor, or on a nitride, was checked. As a rough test of energies, one molecule's ligand exchanges in r²SCAN+rVV10 released this share of a whole cycle's measured heat, which includes the film's condensation: 72% for Al₂O₃. RPBE has no dispersion term, so can put a state that dispersion binds, as it does a large adsorbed molecule, far too high. The methods' agreement is therefore also counted without it."}, {"for": ["α-cristobalite SiO₂(101) with 4.9 single silanols per nm²"], "about": "Plane-wave PAW DFT on slabs in the DFT code, with no zero-point terms. A learned potential proposed the structures, r²SCAN+rVV10 converged them, and any other method is a single point on those. This sort of step missed our check against measurements. Against 4 measured apparent activation energies, of silanes with silica's OH and of water with Al–CH₃, with zero-point terms added, r²SCAN+rVV10 was off by 0.27 eV on average (31% of their mean size), and too low in 2. On the same structures the error was 0.26 eV (30%) in HSE06-D3(BJ), 0.28 eV (33%) in rev-vdW-DF2, 0.48 eV (56%) in RPBE. Of 5 differences over 0.3 eV between those cases, r²SCAN+rVV10 had the right sign in 3, and was off by 0.45 eV (55%) on average. One reference was measured in supercritical CO₂, and one is our slope through two measured rates. No barrier of a metal precursor, or on a nitride, was checked. As a rough test of energies, one molecule's ligand exchanges in r²SCAN+rVV10 released this share of a whole cycle's measured heat, which includes the film's condensation: 72% for Al₂O₃. RPBE has no dispersion term, so can put a state that dispersion binds, as it does a large adsorbed molecule, far too high. The methods' agreement is therefore also counted without it. A value “on a cluster” is a hybrid's on the slab, corrected to the named method on a cluster that is cut from it, and so isn't independent of that hybrid's."}], "members": [{"member": "amorphous InGaZnO₄ with 6.9 OH per nm²", "note": "Its own record lists a doubt. It counts from a metastable form of the surface, which other members may not. It lies at whichever site of one amorphous patch its own search chose, so a difference from another member can be that of their sites.", "r²SCAN+rVV10": -0.34, "HSE06-D3(BJ)": -0.28, "rev-vdW-DF2": -0.35, "RPBE": -0.38, "ωB97M-V": -0.31}, {"member": "α-cristobalite SiO₂(101) with 4.9 single silanols per nm²", "r²SCAN+rVV10": -0.66, "HSE06-D3(BJ)": -0.62, "rev-vdW-DF2": -0.61, "RPBE": -0.53, "ωB97M-V": -0.66}], "agreement": {"margin": 0.03, "all methods but RPBE": {"on_each_member's_sign": {"agree": 2, "disagree": 0}, "on_each_pair's_order": {"agree": 1, "disagree": 0}}, "all methods": {"on_each_member's_sign": {"agree": 2, "disagree": 0}, "on_each_pair's_order": {"agree": 1, "disagree": 0}}, "HSE06-D3(BJ) against r²SCAN+rVV10": {"on_each_member's_sign": {"agree": 2, "disagree": 0}, "on_each_pair's_order": {"agree": 1, "disagree": 0}, "mean_difference": 0.05, "mean_absolute_difference_as_percent_of_the_mean_size": 10.0, "mean_absolute_difference_in_changes_between_members_as_percent_of_their_mean_size": 6.2}, "rev-vdW-DF2 against r²SCAN+rVV10": {"on_each_member's_sign": {"agree": 2, "disagree": 0}, "on_each_pair's_order": {"agree": 1, "disagree": 0}, "mean_difference": 0.02, "mean_absolute_difference_as_percent_of_the_mean_size": 6.0, "mean_absolute_difference_in_changes_between_members_as_percent_of_their_mean_size": 18.8}, "ωB97M-V against r²SCAN+rVV10": {"on_each_member's_sign": {"agree": 2, "disagree": 0}, "on_each_pair's_order": {"agree": 1, "disagree": 0}, "mean_difference": 0.015, "mean_absolute_difference_as_percent_of_the_mean_size": 3.0, "mean_absolute_difference_in_changes_between_members_as_percent_of_their_mean_size": 9.4}, "RPBE against r²SCAN+rVV10": {"on_each_member's_sign": {"agree": 2, "disagree": 0}, "on_each_pair's_order": {"agree": 1, "disagree": 0}, "mean_difference": 0.045, "mean_absolute_difference_as_percent_of_the_mean_size": 17.0, "mean_absolute_difference_in_changes_between_members_as_percent_of_their_mean_size": 53.1}}}]}